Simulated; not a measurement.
{"formula": "HfZr2NiPd3As4", "space_group": "Pm", "property": "Bader charges", "method": {"name": "r²SCAN, with Bader's analysis of the density", "program": "our DFT code", "known_error": "In our tests on over 100 crystals, our DFT code's and VASP's mean charges of an element differed by 0.01 e in the median, and by about 0.3 e at most, in perchlorates, where our DFT code's match a calculation with all the electrons."}, "notes": ["Sites are numbered by element in the order of the structure's list, and are given only where an element's atoms differ by 0.05 e or more.", "A Bader charge is not an oxidation state: in a salt it's usually smaller, and in an alloy it also counts how the atoms share the space.", "Our own script averages the atoms' charges, and gives any maximum of the density on a bond between two like atoms of a non-metal or metalloid to those atoms.", "Electrons between the atoms, as in an electride, count as an atom's unless the density has a maximum there.", "The values leave out spin–orbit coupling."], "structure": {"cell": {"a": 6.619, "b": 3.891, "c": 7.517, "beta": 90.29}, "sites": [["Hf", "1a", 0, 0, 0], ["Zr", "1b", 0.0711, 0.5, 0.6197], ["Zr", "1b", 0.5605, 0.5, 0.4807], ["Ni", "1b", 0.1557, 0.5, 0.2484], ["Pd", "1a", 0.3742, 0, 0.742], ["Pd", "1a", 0.9035, 0, 0.3659], ["Pd", "1b", 0.6701, 0.5, 0.8679], ["As", "1a", 0.2898, 0, 0.3986], ["As", "1a", 0.7805, 0, 0.6813], ["As", "1b", 0.2783, 0.5, 0.949], ["As", "1b", 0.7687, 0.5, 0.1822]], "relaxed_in": "r²SCAN", "starting_structure": "a calculated one from the Open Quantum Materials Database"}, "values": {"mean_charges_e": {"Hf": 1.76, "Zr": 1.65, "Ni": -0.13, "Pd": -0.51, "As": -0.85}, "charges_of_unlike_sites_e": {"Pd1": -0.56, "Pd2": -0.6, "Pd3": -0.38, "As1": -0.87, "As2": -1.01, "As3": -0.86, "As4": -0.66}, "mean_basin_volumes_Å3": {"Hf": 13.8, "Zr": 14.0, "Ni": 13.1, "Pd": 18.2, "As": 21.1}}, "ground_state": {"method": "r²SCAN", "program": "our DFT code", "energy_above_hull_meV_per_atom": 17, "magnetic_order": "none"}, "run_times": {"this_property": ["Our DFT code, r²SCAN single point with Bader charges (11 atoms, 450 k-points): 61 s on 16 vCPUs (Intel Xeon)."]}}